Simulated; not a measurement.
{"formula": "La2BiCuS5", "space_group": "Pnma", "property": "dielectric response", "method": {"name": "r²SCAN perturbation theory, at 0 K", "program": "dft", "known_error": "In our tests of r²SCAN on salts of Pb or Bi, without spin–orbit coupling, the static permittivity was typically 17% from the measured one and up to 68% (12 crystals), and no electronic permittivity under 10 was compared with a measurement."}, "notes": ["Our six compounds of Cu had electronic permittivities 15 to 38% too high.", "The indices and the reflectance, at normal incidence, hold well below the gap and above the vibrations, and the polarisability is by Clausius and Mossotti's relation. A single permittivity is a mean over directions, and the single index and the reflectance follow from the mean electronic permittivity. The principal indices are listed lowest first, and the birefringence is their spread.", "Tensors have x along a and y in the plane of a and b, and a Born tensor is that of the atom at its site's listed position, with a row for each direction of the field. An element's sites are numbered in the structure's order.", "The listed frequencies are harmonic, at Γ and transverse, with each degenerate set given once. Stability away from Γ wasn't calculated.", "The remaining notes are on the crystal's structure and ground state.", "r²SCAN puts Cu's and Ag's filled d levels too high, so such a compound's gap is typically 0.6 to 1.1 eV too narrow, and can close."], "caution": "Some of these results are doubtful; see the notes after them.", "structure": {"cell": {"a": 12.06, "b": 3.998, "c": 17.075}, "sites": [["La", "4c", 0.0352, 0.25, 0.1733], ["La", "4c", 0.3741, 0.25, 0.0971], ["Bi", "4c", 0.2996, 0.25, 0.8629], ["Cu", "4c", 0.4099, 0.25, 0.4972], ["S", "4c", 0.0102, 0.25, 0.7017], ["S", "4c", 0.0854, 0.25, 0.9262], ["S", "4c", 0.106, 0.25, 0.4687], ["S", "4c", 0.2624, 0.25, 0.2655], ["S", "4c", 0.3087, 0.25, 0.6095]], "relaxed_in": "r²SCAN", "starting_structure": "a calculated one from the Materials Project"}, "values": {"static_permittivity": 27.8, "electronic_permittivity": 9.23, "ionic_permittivity": 18.6, "refractive_index": 3.04, "principal_refractive_indices": [2.967, 3.054, 3.094], "birefringence": 0.127, "reflectance_below_the_gap": 0.255, "electronic_polarisability_Å3_per_formula_unit": 36.0, "static_permittivity_tensor": [[31.2, 0, 0], [0, 29.2, 0], [0, 0, 23.1]], "electronic_permittivity_tensor": [[9.57, 0, 0], [0, 9.33, 0], [0, 0, 8.8]], "born_charges_e": [{"site": "La1", "mean": 4.19, "tensor": [[3.68, 0, 0.52], [0, 4.53, 0], [0.54, 0, 4.37]]}, {"site": "La2", "mean": 4.52, "tensor": [[4.83, 0, 0.15], [0, 4.15, 0], [-0.5, 0, 4.58]]}, {"site": "Bi", "mean": 5.15, "tensor": [[5.51, 0, -0.23], [0, 5.78, 0], [-0.48, 0, 4.15]]}, {"site": "Cu", "mean": 0.69, "tensor": [[0.94, 0, 0.35], [0, 0.78, 0], [0.27, 0, 0.34]]}, {"site": "S1", "mean": -3.14, "tensor": [[-3.42, 0, 0.03], [0, -2.85, 0], [-0.1, 0, -3.13]]}, {"site": "S2", "mean": -2.57, "tensor": [[-3.41, 0, 0.52], [0, -2.36, 0], [0.56, 0, -1.95]]}, {"site": "S3", "mean": -3.27, "tensor": [[-2.37, 0, 0.42], [0, -3.79, 0], [0.39, 0, -3.66]]}, {"site": "S4", "mean": -2.95, "tensor": [[-2.49, 0, 0.42], [0, -3.27, 0], [0.31, 0, -3.08]]}, {"site": "S5", "mean": -2.63, "tensor": [[-3.29, 0, -0.33], [0, -2.97, 0], [-0.43, 0, -1.62]]}], "infrared_active_frequencies_cm-1": [37, 41, 52, 52, 58, 61, 73, 75, 86, 89, 91, 92, 100, 102, 119, 123, 125, 141, 147, 163, 164, 166, 171, 190, 193, 193, 195, 200, 205, 217, 227, 231, 243, 252, 258, 261, 269, 276, 282, 288, 314, 318], "permittivity_that_each_adds": [0.07, 0.02, 0.01, 1.41, 0.04, 0.16, 0.09, 0.56, 0.17, 0.21, 0.2, 0.02, 0.25, 1.38, 0.18, 0.82, 1.35, 0.32, 0.01, 2.47, 3.27, 1.28, 0.04, 1.28, 0.12, 0.34, 1.56, 0.31, 0.14, 0.18, 0.15, 0.0, 0.01, 0.01, 0.02, 0.0, 0.06, 0.0, 0.04, 0.01, 0.02, 0.0], "other_optical_frequencies_cm-1": [32, 40, 42, 43, 46, 47, 50, 52, 52, 60, 61, 66, 67, 69, 73, 74, 76, 80, 83, 83, 91, 93, 98, 114, 125, 129, 131, 132, 142, 143, 158, 175, 180, 184, 186, 189, 189, 190, 197, 198, 198, 200, 203, 217, 218, 226, 229, 234, 237, 243, 244, 244, 247, 248, 261, 262, 271, 274, 281, 293, 299, 317, 323], "highest_polar_longitudinal_frequency_cm-1": 318}, "ground_state": {"method": "r²SCAN", "program": "dft", "energy_above_hull_meV_per_atom": 0, "magnetic_order": "none"}, "notes_on_the_results": {"notes": ["The k-mesh may be coarse for the vibrations. It wasn't refined further, since a small error in their forces would change the static permittivity by under 4%.", "The least direct gap is only 1.25 eV in r²SCAN, whose gaps are usually too narrow, and spin–orbit coupling is left out, so the electronic permittivity and the figures that follow from it may be far off.", "Of the 18.6 that the ions add to the mean permittivity, 3.27 comes from the vibration at 164 cm⁻¹ (kinetic energy 83% S and 14% La), 2.47 from that at 163 cm⁻¹ (74% S and 17% La) and 1.56 from that at 195 cm⁻¹ (84% S). The lowest vibration that adds 0.1 or more is at 52 cm⁻¹ (63% Bi, 16% La and 14% Cu), and adds 1.41. The polar vibrations' mean frequency, weighted by what each adds and taken over inverse squares, is 112 cm⁻¹.", "The lowest optical vibration's kinetic energy is 37% Bi, 31% Cu, 18% La and 13% S, and the highest one's 92% S.", "The structure's symmetry forbids piezoelectricity."]}, "run_times": {"this_property": ["r²SCAN DFPT Γ-point phonons, permittivity and Born charges with their ground state (36 atoms, 32 k-points, further k-points of its own for the field's response): 15 s on one H100 GPU."]}}